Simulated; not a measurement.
{"formula": "BN", "space_group": "P6_3/mmc", "property": "point defect", "of": {"defect": "Rh on B's site"}, "method": {"name": "DD-RSH-CAM supercell at one k-point, with the atoms relaxed from where r²SCAN+rVV10 left them after a search in PBEsol, and corrected for its size", "program": "VASP 6.6.1, with our DFT code for the band gap and the permittivities, and pydefect 0.10.1 for the correction", "known_error": "Only four levels of V to Ni in semiconductors were checked, which were 0.5 eV from measured ones on average and up to 1.2; those tests had no relaxation in the hybrid and no 4d or 5d guest. This method failed a later check on impurities of many sorts, though it would have passed without the cases in Ge. It missed 6 of 24 measured levels, and we allowed at most a fifth. With each missed one put at a band edge, it was off by 19% of the gap on average, and a guess of mid-gap by 28%. That leaves out 82 more, which it hadn't settled or hadn't been run for. Of the 17 in hosts other than Ge it missed 3, and was off by 14%, against that guess's 25%."}, "notes": ["Charges from +2 to −4 were calculated, in a supercell of 96 atoms whose images lie 9.9 Å apart. There, at one mean-value k-point, away from Γ, VASP relaxed 18 defect structures with PBEsol, and then, with r²SCAN+rVV10, the best at each charge that the defect held. A relaxation stops, often at its first step in the second functional, once it is predicted to gain under 4 meV more in the first or 8 meV in the second, and that gain is counted. One that runs out of steps may have up to 50 meV left. The size correction (after Kumagai and Oba) uses a static permittivity of 3.2 to 6.3 by axis.", "Each charge's spin was chosen at a k-point that splits degenerate levels, and in PBEsol unless another came close there, so a higher one may be the true one. An electron that might trap itself beside it wasn't sought. Only the nearest neighbours are listed, so longer bonds may be left out.", "The remaining notes are on the crystal's structure and ground state.", "The gap in r²SCAN+rVV10 is typically 20 to 30% too narrow, by our tests."], "caution": "Some of these results are doubtful; see the notes after them.", "structure": {"cell": {"a": 2.501, "c": 6.526}, "sites": [["B", "2c", "1/3", "2/3", 0.25], ["N", "2d", "1/3", "2/3", 0.75]], "relaxed_in": "r²SCAN+rVV10", "starting_structure": "a measured one from the Crystallography Open Database"}, "values": {"stable_charges": null, "transition_levels": null}, "ground_state": {"method": "r²SCAN+rVV10", "program": "our DFT code", "energy_above_hull_meV_per_atom": 0, "magnetic_order": "none"}, "notes_on_the_results": {"notes": ["The defect's levels aren't settled, since at a charge of 0 the whole cell rearranged. Started from the same rearrangement, the perfect supercell gains nothing that matters in PBEsol, so the rearrangement is the defect's own, and reaches too far for this cell. The study goes on without counting those runs of the defect, so none of the numbers below is settled. That leaves no calculated state at a charge of 0, though one there may be stable. It may lie far lower, so any formation energy below may be far too high, and any charge beyond those that were calculated is a guess.", "VASP then relaxed the perfect cell and seven of the defect's structures in DD-RSH-CAM, on the same lattice but without dispersion forces. The perfect cell's atoms hardly moved. The valence-band top is the perfect cell's highest level, moved by r²SCAN's step from its k-point to the true top, and the gap of 6.7 eV is DD-RSH-CAM's by our DFT code. DD-RSH-CAM's share of exact exchange falls from 100% at short range to 26% at long range, which is the inverse of the crystal's electronic permittivity, and is half way between at 0.3 Å.", "As the Fermi level rises through the gap, the defect's charge goes from +1 to −1, then −2, then −3. (+1/−1) isn't settled: at a charge of 0, a state that holds its hole may be missing. Whatever that state's energy, the charges +1 and −1 cross 3.07 eV above the valence-band top and 3.67 eV below the conduction-band bottom, so the acceptor level is at least that deep. The charge of +1 may not be stable at all, since the state at a charge of 0 may lie lower. (−1/−2) lies 5.57 eV above the valence-band top and 1.16 eV below the conduction-band bottom. (−2/−3) lies 6.27 eV above the valence-band top and 0.47 eV below the conduction-band bottom.", "Counting from the valence-band top, the study from r²SCAN+rVV10's energies, in HSE06's gap of 5.5 eV, has (+1/−1) unsettled at 2.56 eV; (−1/−2) at 4.78 eV; (−2/−3) at 5.29 eV. That puts (−1/−2) 0.74 eV and (−2/−3) 0.23 eV below HSE06's conduction-band bottom.", "At a charge of −1, with one unpaired electron and 70% of the atoms' spin on one Rh, it has 4 N at 1.96 to 2.26 Å and 1 B at 2.28 Å, where B had 3 N at 1.44 Å, and lies 1.3 Å off the site. At a charge of +1, with one unpaired electron and 67% of the atoms' spin on one Rh, it has 4 N at 1.85 to 2.24 Å, where B had 3 N at 1.44 Å, and lies 1.1 Å off the site. At a charge of −2, it has 4 N at 1.96 to 2.17 Å and 2 B at 2.17 to 2.30 Å, where B had 3 N at 1.44 Å, and lies 1.3 Å off the site. At a charge of −3, with one unpaired electron and 69% of the atoms' spin on one Rh, it has 4 N at 2.09 to 2.22 Å and 3 B at 2.15 to 2.26 Å, where B had 3 N at 1.44 Å, and lies 1.0 Å off the site, and one N atom has moved 0.9 Å off its site.", "The defect's own relaxation in DD-RSH-CAM gained 0.15 eV at +2, 0.13 eV at +1, 0.09 eV at −1, 0.09 eV at −2, 0.05 eV at −3 and 0.07 eV at −4.", "At a charge of −2 the defect can capture a hole from the valence-band top, which frees 5.57 eV. Its luminescence isn't settled, since its levels aren't, so these numbers are only for information. The atoms then move, by 5.5 amu^½ Å in mass-weighted distance, and give 0.91 eV to phonons, so the emission peaks at 4.66 eV. Of that relaxation, 0.10 eV is the correction for the cell's size, mostly for the ions' polarisation beyond it. The motion and its forces are only those within the cell. By the forces that set off that motion, the phonons' mean energy is 85 meV, and so the Huang–Rhys factor is 11. That makes the band 0.65 eV wide at half its height in the cold, and 0.68 eV at 300 K. The two states' parabolas cross 6.0 eV up, which is the classical barrier to capture without light. Any error in DD-RSH-CAM's gap passes into these energies.", "At a charge of 0 at least one starting structure didn't settle, or rearranged the whole cell, and is left out. Where Rh has a partly filled d or f shell, its levels are less sure, since its starting structures and spins come from semilocal functionals, and a hybrid too can misplace such a shell.", "These further numbers aren't settled. A state at a charge of 0 isn't counted, since the whole cell rearranged before the hybrid's own relaxation. If it is counted, then by DD-RSH-CAM's own states, at +2, +1, 0, −1, −2, −3 and −4, (+1/0) lies 1.46 eV above the valence-band top, and (0/−1) lies 2.06 eV below the conduction-band bottom.", "No functional gave this defect settled charges or levels, so there are none to compare.", "Across a series of dopants on B's site in this crystal, r²SCAN+rVV10, HSE06 and DD-RSH-CAM mostly agree on the trend of the levels that all three give as values. Among 12 dopants, 66 pairs of those levels have the same charges and lie at least 5% of the gap apart in some functional, and all three put 54 of these pairs in the same order. That leaves out any level that one of them doesn't settle, on which they may agree less. On whether a dopant can turn positive, negative, both or neither anywhere in the gap, they agree for 9 of the 9 whose stable charges all three give."]}, "run_times": {"this_property": ["Our DFT code, r²SCAN DFPT permittivity and Born charges with their ground state (4 atoms, 324 k-points, further k-points of its own for the field's response): 16 s on 4 vCPUs (Intel Xeon).", "Our DFT code, RPA@r²SCAN dielectric matrix at one q-point with its ground state (4 atoms, 18 k-points, 317 empty bands, 150 eV screening cutoff): 2 s on 4 vCPUs (AMD EPYC).", "Our DFT code, DD-RSH-CAM single point (4 atoms, 192 k-points): 3 s on 16 vCPUs (AMD EPYC).", "Our DFT code, DD-RSH-CAM's screened stand-in single point with band energies (4 atoms, 192 k-points, bands at 6 k-points): 11 s on 16 vCPUs (AMD EPYC).", "Our DFT code, r²SCAN single point, 2 runs (4 atoms): 3 s (324 k-points) and 7 s (1,350 k-points) on 4 vCPUs.", "Our DFT code, r²SCAN single point with band energies, 4 runs (4 atoms): from 2 s (720 k-points, bands at 4 k-points) to 4 s (324 k-points, bands at 140 k-points) on 4 vCPUs, summing to 12 s.", "Our DFT code, HSE06 single point with band energies (4 atoms, 192 k-points, bands at 6 k-points): 12 s on 16 vCPUs (AMD EPYC).", "Our DFT code, r²SCAN DFPT Γ-point phonons, permittivity and Born charges with their ground state (4 atoms, 324 k-points, further k-points of its own for the field's response): 8 s on 4 vCPUs (Intel Xeon 6975P-C).", "pydefect, finite-size charge corrections, 30 runs: 2 to 3 s each on 4 vCPUs, summing to 80 s.", "Its runs, timed or not, include those on the perfect crystal, and the semilocal search for the defect's structures."]}}